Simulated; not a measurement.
{"step": "CH3CNC(CH2)CH2* → CH3CNC(CH)CH2* + H*", "face": "θ-CuAl₂(101)", "about": "Part of a network of reactions for the thermal atomic layer deposition of CuAl2 on itself. The slab was cut from the crystal at rev-vdW-DF2's lattice (a = 6.044, c = 4.870 Å), and is 6.3 Å thick, with its lowest 42% of atoms held and Al and Cu outermost. In rev-vdW-DF2 its surface energy is 20% above that of the lowest face that was tried, (001), at chemical potentials midway between those of the film's equilibria with its two neighbouring solids. In rev-vdW-DF2's tests of this slab with Cl, CO and an adatom, a finer k-mesh than the energies' moved an energy of adsorption by up to 0.03 eV (2.5%), a wider cell (where the site was the same) by 0.01 eV (1.1%), and more held layers by 0.11 eV (10.4%), where the percentages are of those energies' mean size. By rev-vdW-DF2's static energies this ending would take up more Al even at the film's Al-poor limit, so a lone fragment here binds to a face that would probably be partly covered. The film is taken to be this form of the crystal, though it may grow in another, or be amorphous.", "method": "Plane-wave PAW DFT in our DFT code. rev-vdW-DF2 made the structures and vibrations, from starts that learned potentials proposed, and r²SCAN+rVV10, optB88-vdW and RPBE are single points on those structures. optB88-vdW is close kin to rev-vdW-DF2, so their agreement shows little, and RPBE has no dispersion, so it binds large fragments too weakly. A star marks what is adsorbed. Each fragment is alone in its cell on a clean face, where a film that grows is crowded and rough. Energies are electronic, with no zero-point energy unless they say so. The slab is Al48Cu24, with its lowest 30 atoms held, in a cell of 1.41 nm² by 22.5 Å, with a dipole correction. Its k-mesh is 2×2 shifted for structures and 3×3 shifted for energies, which are extrapolated from a Gaussian smearing of 0.2 eV. Each energy had a search for lower electronic states. rev-vdW-DF2's also tested for a magnet, and the other methods have spin only where it found one. Wavenumbers are with the slab held still, so by the reduced mass the stretch of a bond to one of its atoms is too low, by up to about half where that atom is much the lighter. Reactants and products are each at their lowest found, and apart, from runs that aren't among those timed here. Atoms count as bonded within 1.22 times the sum of their covalent radii plus 0.1 Å, and hollows of different stacking aren't told apart.", "search": "The learned potential PET-MAD began 18 scans and 40 guesses with the bonds half made, and refined the lowest, which it also tried at 24 other places. Another learned potential climbed from 32 copies of the lowest tops. DFT tried 4 of the lowest paths, and a lower one may exist. Moves between sites and conformers are taken to be faster than the step. One calculator jumped between all these structures, which is the likely cause of any warning on its trajectory's energy.", "known_errors": ["Against 15 barriers of small molecules on Ru, Rh, Ir and NiAl, derived from measurements (three are those of functionals that match molecular beams, one of them RPBE), the mean absolute error was 0.41 eV (46% of the mean size) in rev-vdW-DF2, 0.50 (55%) in r²SCAN+rVV10, 0.35 (39%) in optB88-vdW and 0.16 (18%) in RPBE. On average rev-vdW-DF2 put the 7 from the gas 0.56 eV (77%) too low, the 5 splittings on the surface 0.29 eV (31%) too low and the 3 recombinations 0.28 eV (22%) too high. In rev-vdW-DF2, 29 differences between them of over 0.2 eV (0.87 on average) were 58% off, and 86% had the right sign. So rev-vdW-DF2 missed our pass mark (0.2 eV and 25%, with differences under 50% off and 85% right in sign). RPBE met it. Trends between faces are barely tested. No measured case had a halogen, a precursor or a large ligand, or was on Mo or a silicide.", "A random 162 steps were searched again on PET-MAD alone, about three times as hard and from another seed. In rev-vdW-DF2 its top was over 0.1 eV lower (about 14% of a typical barrier) in 24, and that much higher in 11. Only 10 of the lower ones were converged saddles that lead to the products, and those were at most 0.5 eV lower.", "As a test of the program alone, VASP made r²SCAN+rVV10 single points on the same structures for 1099 steps of smaller fragments without spin. Its barriers differed from our DFT code's by a mean 0.004 eV (0.6% of their mean size), and by at most 0.03."], "outcome": "The top is a saddle that was converged on DFT's forces, with a negative curvature along its mode. DFT relaxations from its two sides gave the structures before and after it. Those could stop at 0.05 eV/Å, so either may be a shelf and no true minimum.", "top_above_the_reactants_eV": {"rev-vdW-DF2": 1.47, "r²SCAN+rVV10": 1.55, "optB88-vdW": 1.55, "RPBE": 1.5, "range": "0.08 eV, 5% of their mean size (0.08 eV without RPBE)"}, "reaction_energy_eV": {"rev-vdW-DF2": 0.61, "r²SCAN+rVV10": 0.55, "optB88-vdW": 0.59, "RPBE": 0.75, "range": "0.20 eV, 32% of their mean size (0.06 eV without RPBE)", "signs": "agree"}, "rates": {"about": "By transition-state theory, at kT/h over the highest in free energy of the top and the two sides, with no tunnelling, diffusion or count of equivalent paths. Where two fragments meet, a constant is per site, and is to be multiplied by both coverages. The adsorbate's atoms vibrate harmonically on a rigid slab, with imaginary modes and those under 50 cm⁻¹ raised to that, which understates the entropy of what is loosely bound.", "°C": [200, 300, 400], "forward": {"rev-vdW-DF2_zero_point_change_to_the_top_eV": -0.14, "rev-vdW-DF2_prefactor_over_the_top_at_300_°C_per_s": "4.7e+12", "log10_rate_constant_per_s": {"rev-vdW-DF2": [-1.5, 1.0, 2.8], "r²SCAN+rVV10": [-2.3, 0.3, 2.2], "optB88-vdW": [-2.4, 0.3, 2.2], "RPBE": [-1.8, 0.8, 2.6], "range": [0.9, 0.7, 0.6], "range_without_RPBE": [0.9, 0.7, 0.6]}}, "backward": {"rev-vdW-DF2_zero_point_change_to_the_top_eV": -0.01, "rev-vdW-DF2_prefactor_over_the_top_at_300_°C_per_s": "1.8e+13", "log10_rate_constant_per_s": {"rev-vdW-DF2": [4.1, 5.8, 6.9], "r²SCAN+rVV10": [2.7, 4.6, 5.9], "optB88-vdW": [3.0, 4.9, 6.2], "RPBE": [5.4, 6.8, 7.8], "range": [2.7, 2.2, 1.9], "range_without_RPBE": [1.4, 1.2, 1.0]}}}, "in_rev-vdW-DF2": {"apart": {"CH3CNC(CH2)CH2*": "C to 1 Al; N to 1 Al and 1 Cu; C to 1 Al and 1 Cu", "CH3CNC(CH)CH2*": "C to 1 Al (×2); N to 1 Al and 1 Cu; C to 1 Al and 1 Cu", "H*": "H to 1 Al and 1 Cu"}, "along_the_path": {"before": {"eV_against_the_top_on_the_structures_mesh": -0.87, "parting_C1–H3_Å": 1.1, "bonded": "C to 1 Cu (×2); N to 1 Al"}, "top": {"eV_against_the_top_on_the_structures_mesh": 0.0, "parting_C1–H3_Å": 1.64, "bonded": "C to 1 Al and 1 Cu; H to 1 Cu; N to 1 Al; C to 1 Cu"}, "after": {"eV_against_the_top_on_the_structures_mesh": -0.51, "parting_C1–H3_Å": 2.66, "bonded": "C to 1 Al and 1 Cu; H to 1 Al and 1 Cu; N to 1 Al; C to 1 Cu"}}, "at_the_top": {"bonds_to_the_slab_Å": {"C1–Al(s)": [2.06], "C1–Cu(s)": [2.11], "H3–Cu(s)": [1.59], "N8–Al(s)": [1.91], "C9–Cu(s)": [1.97]}, "own_bonds_Å": {"C1–C4": 1.47, "C4–C5": 1.35, "C4–N8": 1.45, "N8–C9": 1.32, "C9–C10": 1.5}, "bader_charge_e": -1.62, "bader_charges_e": {"C1": -0.73, "C4": 0.26, "C5": -0.04, "N8": -1.43, "C9": 0.36, "C10": -0.01}, "work_function_eV": {"clean": 4.6, "with_it": 4.12}, "d_band_centre_of_the_bonded_atoms_when_clean_eV": -3.3, "largest_move_of_a_slab_atom_Å": 0.95, "wavenumbers_cm-1": "1063i 77 93 114 160 190 263 263 301 321 393 488 547 587 629 683 735 839 868 910 935 945 984 1091 1125 1199 1323 1380 1384 1402 1433 1558 1588 2918 2972 2974 3011 3060 3150", "structure_Å": "C1 0.00 0.00 1.18; H2 -0.93 0.16 1.74; H3 -0.14 1.63 1.02; C4 1.13 -0.32 2.07; C5 1.16 -0.18 3.41; H6 0.30 0.22 3.94; H7 2.04 -0.45 3.98; N8 2.28 -0.81 1.34; C9 2.69 -2.07 1.34; C10 2.19 -3.02 2.39; H11 2.18 -4.05 2.00; H12 2.91 -3.01 3.22; H13 1.21 -2.75 2.80; Al(s) -0.40 -1.15 -0.47; Cu(s) 0.62 1.31 -0.35; Al(s) 2.85 0.13 -0.22; Cu(s) 3.73 -2.71 -0.20"}}, "notes_on_the_results": {"doubts": ["The top moves an atom of the slab by 0.95 Å, so it doesn't simply lie on the face as that was cut."]}, "run_times": ["a search for a fragment's poses with the learned potential PET-MAD (85 atoms): 792 s on 16 vCPUs (AMD EPYC).", "a search for a step's saddles with the learned potential PET-MAD (85 atoms): 940 s on 16 vCPUs (AMD EPYC).", "rev-vdW-DF2 search for a saddle and its ends in our DFT code, with the learned potential PET-MAD choosing the steps, 2 runs (85 atoms): 959 to 1,297 s each on 16 vCPUs (AMD EPYC, Intel Xeon).", "rev-vdW-DF2 relaxation of a slab in our DFT code (72 atoms): 53 s on 16 vCPUs (Intel Xeon).", "rev-vdW-DF2 single point on a slab in our DFT code, with a search for lower electronic states, 3 runs (72 to 85 atoms): 18 to 276 s each on 16 vCPUs (AMD EPYC, Intel Xeon).", "r²SCAN+rVV10 single point on a slab in our DFT code, with a search for lower electronic states, 2 runs (72 to 85 atoms): 111 to 152 s each on 16 vCPUs (AMD EPYC, Intel Xeon).", "optB88-vdW single point on a slab in our DFT code, with a search for lower electronic states, 2 runs (72 to 85 atoms): 28 to 172 s each on 16 vCPUs (AMD EPYC, Intel Xeon).", "RPBE single point on a slab in our DFT code, with a search for lower electronic states, 2 runs (72 to 85 atoms): 21 to 25 s each on 16 vCPUs (AMD EPYC).", "searches for saddles and their ends with a learned potential, and not DFT (85 atoms): 22 s on one shared H100.", "rev-vdW-DF2 force constants of an adsorbate by finite differences in our DFT code, 3 runs (85 atoms): 417 to 672 s each on 16 vCPUs (AMD EPYC, Intel Xeon)."]}